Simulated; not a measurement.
{"material": "amorphous SiO₂/largely crystalline HfO₂ with an oxide layer of 50% Na and 50% Nb", "family": "dipole layers between amorphous silica and largely crystalline hafnia", "design": {"dopant": "Na", "codopant": "Nb", "share": 50}, "added_cations_1e14_per_cm2": {"Na": 3.63, "Nb": 3.63}, "method": "Learned potentials made this structure. NEP89 quenched the two films, and PET-MAD relaxed them, and then, with every mass set to 25 u, melted the middle of the stack at 5000 K, held it at 3200 K for 4.5 ps, cooled it to 1400 K in 9 ps and then to 100 K, and relaxed it. r²SCAN at 500 eV (PAW, Γ point, dipole correction) then relaxed it for up to 12 steps, towards 0.12 eV/Å. Atoms tagged 0 stayed where the potentials put them, and those tagged 2 moved as one body. The undoped stacks' and crystalline oxides' values were calculated beforehand in the DFT code, with the same PAW files. A threshold shift is the vacuum step of a blank, which is the same stack with a layer of HfO₂, less this stack's.", "check_against_measurements": "This method missed its check: for six elements, differences between mean shifts were 0.32 V off, where 0.25 was allowed and predicting no change gives 0.44. That supports a large change's direction, and not its size. The other quantities are unchecked. No measured shift was compared for Na. No measured shift was compared for Nb.", "limits": "There is no silicon channel, gate metal or fixed charge, and the layer was put at the interface by hand. The potentials have no explicit long-range electrostatics. PET-MAD's energies favour large dipoles more than r²SCAN's do, so it probably exaggerates differences between layers. The slab's free faces can set its gap. The melt's height is fixed by an assumed volume for each oxide, which the added thickness mostly repeats.", "note": "This is one small glass. Its step scatters from glass to glass by 0.6 to 1.2 V, depending on the layer, so only the mean of many is a prediction. A state's shares are as the DFT code divides it among the atoms, and another division would give other shares.", "zero_of_the_shifts": "The blank only adds HfO₂ to HfO₂, which should shift nothing, yet its vacuum step lies 0.26 ± 0.05 V from that of the stack with no layer, for an unknown cause. So the zero of these shifts is unsure by about that much, and those from the blank were mostly more negative than the measured ones.", "threshold_shift_of_all_cells_V": {"mean": -1.181, "standard_error": 0.086, "cells": 126, "mean_from_the_stack_with_no_layer": -0.92}, "r2SCAN": {"vacuum_step_hafnia_less_silica_eV": 0.232, "slab_gap_eV": 2.888, "highest_filled_state_shares": {"O": 0.94, "Si": 0.02, "Hf": 0.01, "Na": 0.02, "Nb": 0.0}, "lowest_empty_state_shares": {"O": 0.34, "Si": 0.01, "Hf": 0.04, "Na": 0.0, "Nb": 0.6}, "threshold_shift_V": -1.528, "largest_force_left_eV_per_angstrom": 0.115, "dopants": {"Na": {"effective_coordination_number": 3.74, "oxygen_bond_angstrom": 2.357, "share_of_its_oxygens_on_Si": 0.4, "share_of_its_oxygens_on_Hf": 0.6}, "Nb": {"effective_coordination_number": 5.02, "oxygen_bond_angstrom": 1.934, "share_of_its_oxygens_on_Si": 0.32, "share_of_its_oxygens_on_Hf": 0.68}}, "Si_O_Si_bridges": 41, "oxygens_on_one_Si": 14, "O_O_bonds": 0}, "structure_from_the_learned_potentials": {"cell_angstrom": [10.5, 10.5, 29.0], "elements": "O O Si O O O O Si O O O Si O O O Si O Si Si O O O O O O O Si O Si Si O O O Si O O Si O Si O Si O O O O Si O O Si O Si O O O O Si O O Si O O Si Si O O Si Si O Si Si O O O O Hf O O O O O O O O O Hf Hf O Hf Hf O O Hf O Hf O O O Hf O Hf Hf O O O O O O Hf Hf O O O Hf Hf O O Hf O Hf O O Hf O O O Hf O O O O Hf Hf O Hf O O O Hf O O O O Hf Hf O Na Nb O O O Na O Na O O Na O Nb O Nb O Nb O O", "tags": "10001001100001100100101100100110101011111001100111110011100001001111001122121112221222121112211211212121222122111212121122221221111222112111212111111111111111111111", "positions_angstrom": [[6.361, 9.098, 9.92], [10.329, 9.98, 5.492], [3.38, 1.358, 6.196], [6.757, 5.049, 8.389], [0.907, 9.245, 9.808], [6.169, 8.656, 5.692], [4.841, 9.188, 7.874], [2.189, 9.103, 10.773], [1.811, 8.732, 13.937], [3.032, 5.545, 5.267], [8.821, 7.913, 5.568], [7.364, 7.682, 6.236], [7.902, 3.769, 6.42], [8.302, 7.264, 10.446], [2.799, 2.344, 10.451], [0.332, 0.782, 6.311], [10.494, 8.426, 7.601], [3.959, 2.143, 9.278], [10.331, 9.633, 8.69], [9.469, 2.91, 8.416], [7.175, 8.632, 13.971], [4.723, 3.605, 9.016], [7.61, 5.432, 12.357], [4.982, 0.891, 9.735], [10.488, 4.592, 6.712], [1.016, 7.548, 5.302], [10.114, 3.738, 9.656], [3.54, 8.05, 5.93], [9.413, 3.357, 6.856], [8.796, 5.974, 11.355], [9.724, 9.916, 13.342], [0.295, 0.471, 7.914], [0.114, 2.544, 10.616], [10.304, 8.426, 5.97], [2.8, 0.64, 14.472], [1.853, 0.997, 5.875], [2.664, 7.621, 13.114], [10.13, 6.094, 12.268], [1.511, 2.675, 11.492], [5.498, 5.425, 10.82], [0.097, 7.988, 17.619], [9.912, 2.078, 5.988], [6.963, 6.157, 5.932], [6.775, 3.427, 10.71], [0.888, 4.622, 9.182], [3.625, 4.202, 6.033], [1.872, 6.428, 7.433], [2.222, 7.682, 11.545], [7.721, 8.373, 9.372], [3.63, 9.2, 10.056], [5.955, 4.4, 9.627], [2.056, 10.28, 11.831], [3.558, 1.579, 7.802], [3.666, 2.724, 5.344], [7.352, 0.428, 12.671], [4.962, 9.754, 9.38], [4.239, 7.633, 13.354], [4.324, 0.111, 5.728], [2.386, 6.914, 5.949], [5.187, 4.408, 6.401], [7.48, 7.823, 7.835], [0.797, 5.225, 13.051], [4.714, 9.126, 6.273], [2.556, 3.998, 7.257], [1.958, 6.248, 13.63], [8.081, 10.025, 13.748], [6.338, 4.515, 11.935], [1.531, 4.242, 11.967], [6.7, 4.818, 6.778], [1.29, 4.928, 7.669], [9.074, 4.776, 10.289], [8.817, 9.62, 9.29], [6.569, 5.914, 23.668], [1.318, 8.668, 21.908], [1.756, 5.647, 15.852], [1.31, 5.94, 21.716], [3.263, 10.42, 17.771], [0.417, 7.045, 16.36], [3.778, 2.595, 16.596], [4.822, 8.67, 21.896], [4.821, 0.694, 21.711], [6.569, 0.664, 23.664], [5.515, 3.731, 13.056], [3.066, 5.915, 23.662], [10.071, 9.788, 22.205], [8.317, 1.95, 23.301], [3.155, 4.644, 20.061], [8.317, 7.199, 23.298], [1.515, 0.143, 19.417], [5.66, 0.572, 17.413], [9.428, 9.128, 17.446], [4.818, 1.952, 23.295], [4.817, 3.418, 21.906], [4.762, 0.501, 19.368], [7.779, 7.69, 19.286], [10.068, 8.352, 23.733], [3.216, 6.904, 16.247], [8.302, 9.562, 19.254], [6.566, 8.355, 23.72], [4.711, 6.26, 19.672], [4.818, 7.204, 23.29], [4.87, 5.107, 17.979], [6.566, 3.105, 23.729], [8.072, 5.09, 17.756], [1.314, 3.415, 21.905], [10.066, 5.91, 23.668], [8.324, 8.664, 21.908], [5.633, 7.744, 14.818], [10.064, 4.534, 22.198], [10.065, 3.103, 23.726], [2.775, 6.957, 19.161], [0.501, 1.238, 18.057], [8.419, 5.898, 19.582], [3.065, 4.536, 22.198], [2.767, 1.79, 19.451], [3.072, 8.354, 23.719], [3.402, 8.301, 17.656], [10.072, 0.662, 23.677], [4.034, 0.571, 15.998], [5.466, 1.651, 14.868], [3.066, 3.104, 23.725], [3.071, 9.787, 22.194], [8.324, 0.689, 21.72], [4.82, 5.939, 21.713], [10.329, 6.924, 18.858], [1.317, 1.951, 23.297], [3.073, 0.663, 23.662], [8.06, 0.178, 15.292], [8.988, 2.336, 16.372], [6.507, 10.139, 20.049], [3.627, 3.279, 18.503], [6.568, 4.536, 22.2], [8.315, 3.411, 21.905], [1.315, 7.201, 23.297], [10.058, 4.684, 20.084], [4.597, 9.097, 15.841], [8.316, 5.939, 21.716], [1.322, 5.572, 19.453], [6.375, 3.515, 16.29], [3.198, 9.767, 20.134], [1.314, 0.692, 21.716], [1.793, 4.653, 17.682], [6.575, 9.787, 22.194], [7.024, 1.547, 16.372], [5.272, 2.433, 19.207], [5.174, 0.804, 12.666], [9.775, 0.738, 16.788], [5.612, 5.487, 15.06], [6.558, 5.137, 20.076], [1.381, 8.902, 18.05], [7.606, 2.245, 19.861], [1.188, 1.848, 12.824], [1.442, 2.619, 15.026], [5.034, 7.936, 18.722], [6.654, 7.186, 16.519], [8.152, 1.286, 10.871], [0.431, 4.606, 14.485], [1.126, 10.464, 13.586], [8.12, 0.722, 18.065], [6.458, 5.424, 16.938], [0.444, 0.518, 15.352], [4.868, 3.636, 14.934], [3.171, 4.262, 14.862], [10.119, 9.906, 20.072]]}, "structure_after_r2SCAN": {"cell_angstrom": [10.5, 10.5, 29.0], "elements": "O O Si O O O O Si O O O Si O O O Si O Si Si O O O O O O O Si O Si Si O O O Si O O Si O Si O Si O O O O Si O O Si O Si O O O O Si O O Si O O Si Si O O Si Si O Si Si O O O O Hf O O O O O O O O O Hf Hf O Hf Hf O O Hf O Hf O O O Hf O Hf Hf O O O O O O Hf Hf O O O Hf Hf O O Hf O Hf O O Hf O O O Hf O O O O Hf Hf O Hf O O O Hf O O O O Hf Hf O Na Nb O O O Na O Na O O Na O Nb O Nb O Nb O O", "tags": "10001001100001100100101100100110101011111001100111110011100001001111001122121112221222121112211211212121222122111212121122221221111222112111212111111111111111111111", "positions_angstrom": [[6.354, 9.104, 9.914], [10.329, 9.98, 5.492], [3.38, 1.358, 6.196], [6.757, 5.049, 8.389], [0.864, 9.232, 9.831], [6.169, 8.656, 5.692], [4.841, 9.188, 7.874], [2.189, 9.227, 10.753], [2.227, 8.945, 13.905], [3.032, 5.545, 5.267], [8.821, 7.913, 5.568], [7.364, 7.682, 6.236], [7.902, 3.769, 6.42], [8.373, 7.321, 10.407], [2.834, 2.415, 10.43], [0.332, 0.782, 6.311], [10.494, 8.426, 7.601], [3.977, 2.153, 9.272], [10.331, 9.633, 8.69], [9.469, 2.91, 8.416], [7.465, 8.854, 13.891], [4.723, 3.605, 9.016], [7.683, 5.556, 12.326], [5.052, 0.941, 9.689], [10.488, 4.592, 6.712], [1.016, 7.548, 5.302], [10.126, 3.762, 9.657], [3.54, 8.05, 5.93], [9.413, 3.357, 6.856], [8.894, 6.057, 11.34], [10.045, 10.046, 13.397], [0.295, 0.471, 7.914], [0.172, 2.61, 10.645], [10.304, 8.426, 5.97], [3.095, 0.917, 14.423], [1.853, 0.997, 5.875], [2.941, 7.764, 13.053], [10.232, 6.202, 12.242], [1.592, 2.804, 11.502], [5.532, 5.51, 10.775], [0.464, 8.335, 17.572], [9.912, 2.078, 5.988], [6.963, 6.157, 5.932], [6.798, 3.499, 10.719], [0.901, 4.633, 9.176], [3.625, 4.202, 6.033], [1.872, 6.428, 7.433], [2.388, 7.829, 11.52], [7.72, 8.402, 9.361], [3.571, 9.374, 9.95], [5.946, 4.418, 9.627], [2.03, 10.451, 11.739], [3.558, 1.579, 7.802], [3.666, 2.724, 5.344], [7.763, 0.662, 12.64], [4.977, 9.803, 9.364], [4.521, 7.706, 13.247], [4.324, 0.111, 5.728], [2.386, 6.914, 5.949], [5.187, 4.408, 6.401], [7.48, 7.823, 7.835], [0.956, 5.404, 13.041], [4.714, 9.126, 6.273], [2.556, 3.998, 7.257], [2.14, 6.438, 13.56], [8.41, 10.23, 13.75], [6.407, 4.655, 11.902], [1.62, 4.385, 11.931], [6.7, 4.818, 6.778], [1.29, 4.928, 7.669], [9.119, 4.824, 10.293], [8.802, 9.665, 9.247], [7.001, 6.323, 23.614], [1.751, 9.077, 21.853], [2.035, 5.943, 15.828], [1.742, 6.349, 21.662], [3.636, 10.726, 17.69], [0.733, 7.39, 16.3], [4.177, 2.898, 16.559], [5.254, 9.079, 21.842], [5.253, 1.104, 21.656], [7.001, 1.073, 23.609], [5.609, 3.874, 13.031], [3.498, 6.324, 23.608], [10.503, 10.197, 22.151], [8.749, 2.36, 23.246], [3.596, 5.009, 19.998], [8.75, 7.609, 23.244], [1.931, 0.493, 19.345], [6.024, 0.833, 17.344], [9.787, 9.468, 17.437], [5.251, 2.362, 23.24], [5.249, 3.827, 21.851], [5.18, 0.83, 19.291], [8.189, 8.047, 19.249], [10.5, 8.762, 23.678], [3.531, 7.181, 16.17], [8.707, 9.916, 19.251], [6.998, 8.764, 23.665], [5.135, 6.64, 19.607], [5.25, 7.614, 23.235], [5.303, 5.462, 17.918], [6.998, 3.514, 23.675], [8.497, 5.456, 17.686], [1.746, 3.825, 21.85], [10.498, 6.32, 23.614], [8.756, 9.074, 21.853], [5.914, 7.976, 14.726], [10.496, 4.944, 22.144], [10.497, 3.512, 23.671], [3.182, 7.306, 19.089], [0.905, 1.623, 18.01], [8.836, 6.26, 19.529], [3.497, 4.945, 22.144], [3.213, 2.128, 19.353], [3.504, 8.763, 23.665], [3.763, 8.612, 17.566], [10.504, 1.071, 23.622], [4.392, 0.839, 15.916], [5.811, 1.935, 14.833], [3.498, 3.513, 23.67], [3.504, 10.196, 22.14], [8.756, 1.098, 21.666], [5.252, 6.349, 21.658], [10.743, 7.276, 18.819], [1.749, 2.36, 23.242], [3.505, 1.072, 23.607], [8.354, 0.399, 15.276], [9.364, 2.606, 16.238], [6.916, 10.503, 20.006], [4.077, 3.63, 18.475], [7.0, 4.945, 22.145], [8.747, 3.82, 21.851], [1.747, 7.611, 23.242], [10.475, 5.053, 20.037], [4.911, 9.375, 15.711], [8.748, 6.348, 21.662], [1.735, 5.924, 19.418], [6.752, 3.802, 16.244], [3.607, 10.135, 20.074], [1.746, 1.102, 21.662], [2.16, 4.995, 17.646], [7.007, 10.196, 22.14], [7.386, 1.821, 16.317], [5.723, 2.766, 19.109], [5.755, 1.455, 12.575], [10.146, 1.057, 16.8], [5.949, 5.728, 14.976], [6.979, 5.504, 20.01], [1.758, 9.245, 17.975], [8.034, 2.648, 19.81], [1.35, 2.028, 12.869], [1.703, 2.869, 15.021], [5.417, 8.303, 18.623], [6.972, 7.47, 16.404], [8.691, 1.2, 10.814], [0.653, 4.831, 14.506], [1.431, 10.639, 13.619], [8.495, 1.077, 18.037], [6.883, 5.703, 16.852], [0.783, 0.663, 15.386], [5.143, 3.92, 14.973], [3.452, 4.568, 14.877], [10.546, 10.281, 20.016]]}, "run_times": ["melt and quench of 2 cells with the learned potential PET-MAD, 64 runs (164 atoms): 2,143 to 8,063 s each on 4 vCPUs (AMD EPYC, Intel Xeon).", "r²SCAN relaxation, 127 runs (164 atoms): 98 to 1,112 s each on 16 vCPUs (AMD EPYC, Intel Xeon).", "HSE06 single point, 3 runs (164 atoms): 463 to 929 s each on 16 vCPUs (AMD EPYC, Intel Xeon)."]}